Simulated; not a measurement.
{"formula": "ScHf3Ni12", "space_group": "P4/mmm", "property": "relaxed structure and formation energy", "method": {"name": "r²SCAN", "program": "dft", "known_error": "On alloys and other crystals with few anions or none in our tests, it missed measured formation enthalpies by 0.05 eV per atom and volumes by 1.5% on average. Its competing phases and elements may have used any of our builds. Put on one zero, their energies agreed within 0.13 meV per atom in nine of ten, but about one magnetic run in fifty ended in another state."}, "notes": ["A learned potential took the relaxation's first steps, and DFT finished it. No distortion of lower symmetry was looked for, except any that an order of spins or orbitals brings, so the crystal may be unstable against one.", "The values with spin–orbit coupling rest on a further run, with no atom moved. All the others leave it out.", "The hull is built from a list of measured and predicted phases of these elements, in the same method. Most of those were relaxed by a learned potential and then loosely by DFT, which in a few left the potential's cell as it was.", "In our tests the cohesive energies of 22 transition metals missed by 0.4 eV per atom on average, and a compound carries its elements' errors in proportion.", "The states at the Fermi level are averaged over about 0.1 eV.", "A label such as Hf1 counts that element's sites, in the structure's order.", "The formation energy is relative to hcp Sc (ferromagnetic in r²SCAN, unlike the real metal; the moments lower that metal by about 40 meV per Sc atom), hcp Hf and ferromagnetic fcc Ni.", "Our list of phases has no other structure of this formula, so none was compared."], "structure": {"cell": {"a": 3.684, "c": 14.763}, "sites": [["Sc", "1a", 0, 0, 0], ["Hf", "1b", 0, 0, 0.5], ["Hf", "2g", 0, 0, 0.2477], ["Ni", "1c", 0.5, 0.5, 0], ["Ni", "1d", 0.5, 0.5, 0.5], ["Ni", "2h", 0.5, 0.5, 0.251], ["Ni", "4i", 0, 0.5, 0.1251], ["Ni", "4i", 0, 0.5, 0.375]], "relaxed_in": "r²SCAN", "before_relaxation": {"source": "a calculated one from the Alexandria database", "space_group": "P4/mmm", "cell": {"a": 3.717, "c": 14.924}, "sites": [["Sc", "1a", 0, 0, 0], ["Hf", "1b", 0, 0, 0.5], ["Hf", "2g", 0, 0, 0.2478], ["Ni", "1c", 0.5, 0.5, 0], ["Ni", "1d", 0.5, 0.5, 0.5], ["Ni", "2h", 0.5, 0.5, 0.251], ["Ni", "4i", 0, 0.5, 0.1254], ["Ni", "4i", 0, 0.5, 0.3751]]}}, "values": {"formation_energy_eV_per_atom": -0.46, "energy_above_hull_meV_per_atom": 16, "cohesive_energy_eV_per_atom": 5.39, "band_gap_eV": 0.0, "states_at_fermi_level_per_eV_per_atom": 0.23, "unenhanced_sommerfeld_coefficient_mJ_per_K2_per_mol_of_atoms": 0.53, "density_g_per_cm3": 10.65, "volume_Å3_per_atom": 12.52, "magnetic_order": "none", "formation_energy_with_spin_orbit_eV_per_atom": -0.465, "band_gap_with_spin_orbit_eV": 0.0, "states_at_fermi_level_with_spin_orbit_per_eV_per_atom": 0.25, "dimensions_of_bonding": 3, "is_polar": false, "nearest_neighbours_Å": {"Hf–Ni": 2.58, "Sc–Ni": 2.6}, "neighbours": {"Sc": "12 Ni (4 at 2.60 and 8 at 2.61 Å) [cuboctahedron]", "Hf1 and Hf2": "12 Ni at 2.58 to 2.63 Å [cuboctahedron]", "Ni1": "4 Sc at 2.60 Å and 8 Ni at 2.61 Å [cuboctahedron]", "Ni2, Ni3 and Ni5": "4 Hf at 2.60 to 2.63 Å and 8 Ni at 2.60 to 2.62 Å [cuboctahedron]", "Ni4": "2 Hf at 2.58 Å, 8 Ni (4 at 2.60, 2 at 2.61 and 2 at 2.62 Å) and 2 Sc at 2.61 Å [cuboctahedron]"}, "shortest_distances_of_other_pairs_Å": {"Sc–Hf": 3.66, "Sc–Sc": 3.68, "Hf–Hf": 3.68}, "lowest_mixture_of_other_formulas": [{"formula": "HfNi3", "space_group": "P6_3/mmc", "share_of_atoms": 0.75, "formation_energy_eV_per_atom": -0.501}, {"formula": "ScNi3", "space_group": "R-3m", "share_of_atoms": 0.25, "formation_energy_eV_per_atom": -0.401, "structure_is_by_analogy": true}], "energy_above_that_mixture_meV_per_atom": 16}, "notes_on_the_results": {"notes": ["The relaxed crystal is itself among the listed phases, one from Alexandria.", "No lower state came from starting with parallel spins."]}, "run_times": {"relaxation_and_ground_state": ["The learned potential PET-OMat, first guess at the structure, which DFT may not use (16 atoms): 13 s on 4 vCPUs (AMD EPYC).", "r²SCAN single point, 4 runs (16 atoms): from 26 s (196 k-points, light settings) to 56 s (196 k-points, spin-polarised, light settings) on 4 vCPUs, summing to 2.7 min.", "r²SCAN single point (16 atoms, 1,014 k-points): 13 s on 16 vCPUs (AMD EPYC).", "r²SCAN relaxation (16 atoms, 196 k-points, 5 steps): 14 s on 16 vCPUs (AMD EPYC).", "r²SCAN single point with band energies (16 atoms, 256 k-points, bands at 123 k-points): 32 s on 16 vCPUs (Intel Xeon).", "r²SCAN single point with density of states (16 atoms, 98 k-points, 784-point k-mesh for the density of states): 21 s on 16 vCPUs (Intel Xeon).", "r²SCAN+SOC single point with density of states (16 atoms, 98 k-points, 784-point k-mesh for the density of states): 41 s on 16 vCPUs (AMD EPYC).", "Together these used 44 vCPU-minutes."]}}